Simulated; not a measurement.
{"formula": "Ni5ZnSe", "space_group": "P4/mmm", "property": "orbital make-up of the electronic states", "method": {"name": "r²SCAN, with Löwdin's projections of the states", "program": "our DFT code", "known_error": "In our tests on 61 crystals, our DFT code and VASP agreed within 0.05 eV on a centre and 1 point on a share nine times in ten, but another choice of orbitals often changes a share by 10 to 60% of itself, and typically moves a centre by 0.1 eV, or by 0.3 for an early metal's d and 0.7 for a metal's p."}, "notes": ["Our DFT code projects the states on free atoms' orbitals, made orthogonal by Löwdin's method, and our own script averages over energy, so counts and shares are approximate.", "A shell's centre is the mean energy of the middle 80% of its filled states, over all its element's atoms, and its marks are the means around their 10% and 90% points. Its count includes its share of the bonds, so a formally empty shell has one too.", "In our tests against measurement (in arXiv:1505.05245 and arXiv:2007.11150), r²SCAN put the d states of Zn and Cd 1.6 to 3.2 eV too high.", "Energies are from the Fermi level, and states are counted down to −12 eV, or −17 for Zn 3d and Se 4p. A shell may have gaps between its marks, so its centre is a mean and needn't be a level. Weight in a distant band can pull a mark far out, and the centre too.", "Densities of states are of both spins, and are converged to about 5%, except beside narrow peaks and in dips. Those at the Fermi level are averaged over about 0.1 eV, so beside a steep edge they take in its tail.", "The rest of the states lies in shells that aren't named, such as most elements' outer s, or in no orbital, as between the atoms. Most metals' empty p shells aren't projected on, so their neighbours' counts and shares take in part of that weight.", "These states are calculated without spin–orbit coupling, which would split Se 4p."], "values": {"filled_shells": {"Ni 3d": {"electrons_per_atom": 8.9, "centre_eV": -1.77, "lower_mark_eV": -3.6, "upper_mark_eV": -0.6}, "Zn 3d": {"electrons_per_atom": 10.0, "centre_eV": -7.06, "lower_mark_eV": -7.3, "upper_mark_eV": -6.4}, "Se 4p": {"electrons_per_atom": 4.6, "centre_eV": -6.15, "lower_mark_eV": -7.8, "upper_mark_eV": -2.4}}, "states_at_the_fermi_level_per_eV_per_atom": 0.3, "mean_states_per_eV_per_atom_in_ranges_from_the_fermi_level": {"−1.5 to 0 eV": 2.05, "−0.3 to 0 eV": 0.87, "0 to 0.3 eV": 0.24, "0 to 1.5 eV": 0.46}, "shares_at_the_fermi_level_percent": {"Ni 3d": 87, "Se 4p": 5, "the rest": 7}, "states_at_the_fermi_level_per_eV_per_atom_of_its_element": {"Ni 3d": 0.37, "Zn 3d": 0.004, "Se 4p": 0.12}}, "structure": {"cell": {"a": 3.582, "c": 6.555}, "sites": [["Ni", "1a", 0, 0, 0], ["Ni", "4i", 0, 0.5, 0.2655], ["Zn", "1c", 0.5, 0.5, 0], ["Se", "1b", 0, 0, 0.5]], "relaxed_in": "r²SCAN", "starting_structure": "a calculated one from the Alexandria database"}, "ground_state": {"method": "r²SCAN", "program": "our DFT code", "energy_above_hull_meV_per_atom": 132, "magnetic_order": "none"}, "notes_on_the_results": {"notes": ["Within 1.5 eV of the Fermi level the density of states, per eV and atom and averaged over about 0.1 eV, is highest (3.56) at −0.95 eV. It stays above half of that from −1.43 to −0.63 eV. Within 1.5 eV of the Fermi level it is lowest (0.20) at +0.10 eV."]}, "run_times": {"this_property": ["Our DFT code, r²SCAN single point with density of states (7 atoms, 600 k-points, 3,240-point k-mesh for the density of states): 72 s on 4 vCPUs (Intel Xeon)."]}}